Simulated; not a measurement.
{"formula": "Hf2V3Rh", "space_group": "R-3m", "property": "orbital make-up of the electronic states", "method": {"name": "r²SCAN, with Löwdin's projections of the states", "program": "our DFT code", "known_error": "In our tests on 61 crystals, our DFT code and VASP agreed within 0.05 eV on a centre and 1 point on a share nine times in ten, but another choice of orbitals often changes a share by 10 to 60% of itself, and typically moves a centre by 0.1 eV, or by 0.3 for an early metal's d and 0.7 for a metal's p."}, "notes": ["Our DFT code projects the states on free atoms' orbitals, made orthogonal by Löwdin's method, and our own script averages over energy, so counts and shares are approximate.", "A shell's centre is the mean energy of the middle 80% of its filled states, over all its element's atoms, and its marks are the means around their 10% and 90% points. Its count includes its share of the bonds, so a formally empty shell has one too.", "Energies are from the Fermi level, and states are counted down to −12 eV, or −17 for Hf 5d and V 3d. A shell may have gaps between its marks, so its centre is a mean and needn't be a level. Weight in a distant band can pull a mark far out, and the centre too.", "Densities of states are of both spins, and are converged to about 5%, except beside narrow peaks and in dips. Those at the Fermi level are averaged over about 0.1 eV, so beside a steep edge they take in its tail.", "The rest of the states lies in shells that aren't named, such as most elements' outer s, or in no orbital, as between the atoms. Most metals' empty p shells aren't projected on, so their neighbours' counts and shares take in part of that weight.", "These states are calculated without spin–orbit coupling, which would split Hf 5d."], "structure": {"cell": {"a": 5.135, "c": 12.703}, "sites": [["Hf", "6c", 0, 0, 0.375], ["V", "9d", 0.5, 0, 0.5], ["Rh", "3a", 0, 0, 0]], "relaxed_in": "r²SCAN", "starting_structure": "a calculated one from the Alexandria database"}, "values": {"filled_shells": {"Hf 5d": {"electrons_per_atom": 3.1, "centre_eV": -1.68, "lower_mark_eV": -4.0, "upper_mark_eV": -0.5}, "V 3d": {"electrons_per_atom": 3.9, "centre_eV": -1.4, "lower_mark_eV": -3.7, "upper_mark_eV": -0.4}, "Rh 4d": {"electrons_per_atom": 8.2, "centre_eV": -3.58, "lower_mark_eV": -4.4, "upper_mark_eV": -2.1}}, "states_at_the_fermi_level_per_eV_per_atom": 0.44, "mean_states_per_eV_per_atom_in_ranges_from_the_fermi_level": {"−1.5 to 0 eV": 1.36, "−0.3 to 0 eV": 0.43, "0 to 0.3 eV": 0.8, "0 to 1.5 eV": 1.06}, "shares_at_the_fermi_level_percent": {"V 3d": 62, "Hf 5d": 20, "Rh 4d": 7, "the rest": 10}, "states_at_the_fermi_level_per_eV_per_atom_of_its_element": {"Hf 5d": 0.27, "V 3d": 0.55, "Rh 4d": 0.2}}, "ground_state": {"method": "r²SCAN", "program": "our DFT code", "energy_above_hull_meV_per_atom": 0, "magnetic_order": "none"}, "notes_on_the_results": {"notes": ["Within 1.5 eV of the Fermi level the density of states, per eV and atom and averaged over about 0.1 eV, is highest (2.31) at −0.75 eV. It stays above half of that from −1.08 to −0.33 eV. Within 1.5 eV of the Fermi level it is lowest (0.42) at −0.10 eV."]}, "run_times": {"this_property": ["Our DFT code, r²SCAN single point with density of states (6 atoms, 9×9×9 k-mesh, 16×16×16 k-mesh for the density of states): 17 s on 16 vCPUs (AMD EPYC)."]}}